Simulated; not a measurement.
{"formula": "Sr2IrB10", "space_group": "Pbam", "property": "electric field gradients and quadrupole couplings", "method": {"name": "r²SCAN", "program": "dft", "known_error": "These runs use's own PAW data, which differ from the ground state's."}, "notes": ["The gradients are for atoms at rest. Vzz is the tensor's principal value of largest size. A coupling is the size of eQVzz/h, for the isotope's tabulated quadrupole moment Q (Stone, IAEA, INDC(NDS)-0833, 2021). A site's number counts its element's sites in the structure's order.", "Spin–orbit coupling is left out, which can move the gradients at and beside Ir. In our tests it moved some heavy elements' by next to nothing, and Bi's in Bi₂Se₃ by over half."], "caution": "Some of these results are doubtful; see the notes after them.", "values": {"sites": {"Sr": {"Vzz_1e21_V_per_m2": 3.71, "asymmetry": 0.08, "isotope": "87Sr", "quadrupole_coupling_size_MHz": 27.4, "highest_NQR_line_MHz": 4.56}, "Ir": {"Vzz_1e21_V_per_m2": -28.2, "asymmetry": 0.69, "Vzz_axis": "at 29° to its shortest bond (to B)", "isotope": "191Ir", "quadrupole_coupling_size_MHz": 555, "highest_NQR_line_MHz": 299}, "B1": {"Vzz_1e21_V_per_m2": -1.18, "asymmetry": 0.54, "isotope": "11B", "quadrupole_coupling_size_MHz": 1.16, "highest_NQR_line_MHz": 0.605}, "B2": {"Vzz_1e21_V_per_m2": -1.21, "asymmetry": 0.33, "isotope": "11B", "quadrupole_coupling_size_MHz": 1.19, "highest_NQR_line_MHz": 0.605}, "B3": {"Vzz_1e21_V_per_m2": -1.21, "asymmetry": 0.21, "isotope": "11B", "quadrupole_coupling_size_MHz": 1.19, "highest_NQR_line_MHz": 0.598}, "B4": {"Vzz_1e21_V_per_m2": -1.33, "asymmetry": 0.11, "isotope": "11B", "quadrupole_coupling_size_MHz": 1.3, "highest_NQR_line_MHz": 0.652}}}, "structure": {"cell": {"a": 5.801, "b": 11.572, "c": 4.253}, "sites": [["Sr", "4g", 0.2052, 0.3647, 0], ["Ir", "2b", 0, 0, 0.5], ["B", "4h", 0.0512, 0.1917, 0.5], ["B", "4h", 0.1209, 0.5436, 0.5], ["B", "4h", 0.1446, 0.6966, 0.5], ["B", "8i", 0.2137, 0.1171, 0.2008]], "relaxed_in": "r²SCAN", "starting_structure": "a calculated one from the Alexandria database"}, "ground_state": {"method": "r²SCAN", "program": "dft", "energy_above_hull_meV_per_atom": 91, "magnetic_order": "none"}, "notes_on_the_results": {"notes": ["By Löwdin's projections in the DFT code, Ir's d orbitals hold 7.70 electrons, and dxy + dx²−y² − (dxz + dyz)/2 − dz² is +0.34, with z along the axis of Vzz. These counts move charge from anions to cations, so they compare only between sites with like neighbours, and to about 0.03 electron. A positive imbalance makes Vzz more positive, but uneven p orbitals, which aren't counted, often outweigh it.", "The gradient at Ir is less sure than the known error says.", "At Sr, B1, B2, B3 and B4, a coarser mesh of k-points may change the gradient by up to a quarter, or by 0.04 × 10²¹ V/m² where it is small."]}, "run_times": {"this_property": ["r²SCAN single point with electric field gradients (26 atoms, 378 k-points): 98 s on 4 vCPUs (Intel Xeon).", "r²SCAN single point with electric field gradients on a coarser k-mesh as a check (26 atoms, 180 k-points): 51 s on 4 vCPUs (Intel Xeon).", "r²SCAN single point (26 atoms, 288 k-points): 13 s on 16 vCPUs (Intel Xeon).", "Together these used 13 vCPU-minutes."]}}